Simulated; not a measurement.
{"formula": "K2BiPuSe4", "space_group": "P2/m", "property": "electric field gradients and quadrupole couplings", "method": {"name": "r²SCAN+rVV10", "program": "dft", "known_error": "In our tests on 74 crystals, none a known magnet or with a U, 83 quadrupole couplings lay typically 10% from the measured ones, but small ones can be far off, and in four salts with nearly degenerate d orbitals Fe's Mössbauer splittings were mostly 1.6 to 3 times too large."}, "notes": ["The gradients are for atoms at rest. Vzz is the tensor's principal value of largest size. A coupling is the size of eQVzz/h, for the isotope's tabulated quadrupole moment Q (Stone, IAEA, INDC(NDS)-0833, 2021, and for Bi arXiv:2503.19488). A site's number counts its element's sites in the structure's order. The gradients are calculated with harder PAW data than usual, which can change the gradients at elements other than Bi by about a tenth.", "Spin–orbit coupling is left out, which can move the gradients at and beside Bi and Pu. In our tests it moved some heavy elements' by next to nothing, and Bi's in Bi₂Se₃ by over half.", "The gradients are those of the magnetic state, whose order, uneven filling of the orbitals or slight distortion can give a site a gradient or an asymmetry that the structure's symmetry forbids. Where it makes a site's atoms differ, the largest is given. An NQR line leaves out the hyperfine field of that order, which would split it.", "The remaining notes are on the crystal's structure and ground state.", "A partly filled 5f shell has several states in r²SCAN, and a calculation can end in one that is up to 0.1 eV per atom above the lowest, with another gap and another ranking of the magnetic orders.", "r²SCAN puts the filled 5f levels of plutonium too high and the empty ones too low, so the real gap may be much wider than r²SCAN's.", "The ground state's two gaps alone don't show whether spin–orbit coupling has inverted the bands.", "With spin–orbit coupling a gap in r²SCAN+rVV10 is usually too narrow, unless the bands are inverted, so it needn't be nearer the real one than the gap without.", "r²SCAN+rVV10 can choose the wrong magnetic order, or give one to a crystal that really has none."], "caution": "Some of these results are doubtful; see the notes after them.", "structure": {"cell": {"a": 7.435, "b": 4.273, "c": 7.954, "beta": 108.15}, "sites": [["K", "1a", 0, 0, 0], ["K", "1e", 0.5, 0.5, 0], ["Bi", "1f", 0, 0.5, 0.5], ["Pu", "1g", 0.5, 0, 0.5], ["Se", "2m", 0.2394, 0, 0.7155], ["Se", "2n", 0.2647, 0.5, 0.2891]], "relaxed_in": "r²SCAN+rVV10", "starting_structure": "a calculated one from the Alexandria database"}, "values": {"sites": {"K1": {"Vzz_1e21_V_per_m2": -1.21, "asymmetry": 0.2, "isotope": "39K", "quadrupole_coupling_size_MHz": 1.77, "highest_NQR_line_MHz": 0.892}, "K2": {"Vzz_1e21_V_per_m2": -1.08, "asymmetry": 0.08, "isotope": "39K", "quadrupole_coupling_size_MHz": 1.58, "highest_NQR_line_MHz": 0.789}, "Bi": {"Vzz_1e21_V_per_m2": 5.4, "asymmetry": 0.79, "Vzz_axis": "at 41° to its shortest bond (to Se)", "isotope": "209Bi", "quadrupole_coupling_size_MHz": 55.1, "highest_NQR_line_MHz": 8.71}, "Pu": {"Vzz_1e21_V_per_m2": null}, "Se1": {"Vzz_1e21_V_per_m2": -15.4, "asymmetry": 0.17}, "Se2": {"Vzz_1e21_V_per_m2": 12.6, "asymmetry": 0.02}}}, "ground_state": {"method": "r²SCAN+rVV10", "program": "dft", "energy_above_hull_meV_per_atom": 0, "magnetic_order": "ferromagnetic", "kind_of_order_is_decided_in_this_method": false}, "notes_on_the_results": {"notes": ["In 10²¹ V/m², Vzz comes out as −7.31 (asymmetry 0.90) at Pu. That isn't given as a value, since the f shell may be partly filled, and this calculation can't be relied on for which of its orbitals are filled.", "By Löwdin's projections, Bi's p orbital along the axis of Vzz holds 0.71 electrons, and the two across it 0.75 each on average. These counts move charge from anions to cations, so they compare only between sites with like neighbours, and to about 0.03 electron. In our tests an imbalance of under 0.2 electron followed the gradient poorly.", "Where the asymmetry is near 1, Vzz's sign and axis say little.", "The remaining notes are on the crystal's structure and ground state.", "The ground state's moments on plutonium are the spins alone, without the orbital moments that spin–orbit coupling brings. The real moments on plutonium, and their order, may be quite different, or they may vanish.", "The magnetic order is undecided, since the lowest states are too close to rank with confidence.", "The magnetic order is in doubt, since the runs that ranked the orders may have filled the orbitals differently."]}, "run_times": {"this_property": ["r²SCAN+rVV10 single point with electric field gradients (8 atoms, 160 k-points, spin-polarised, 800 eV cutoff): 4.3 min on 16 vCPUs (Intel Xeon).", "r²SCAN+rVV10 single point (8 atoms, 160 k-points, spin-polarised): 1.9 min on 16 vCPUs (Intel Xeon).", "Together these used 1.7 vCPU-hours."]}}